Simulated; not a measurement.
{"formula": "Tb2Rh3Sn5", "space_group": "Cmc2_1", "property": "relaxed structure and formation energy", "method": {"name": "r²SCAN", "program": "our DFT code", "known_error": "On compounds of trivalent lanthanides with 4f in the core in our tests, it missed measured volumes by 1.5% and five formation enthalpies by 0.1 eV per atom on average. Its competing phases and elements may have used any of our builds. Put on one zero, their energies agreed within 0.13 meV per atom in nine of ten, but about one magnetic run in fifty ended in another state."}, "notes": ["A learned potential took the relaxation's first steps, and DFT finished it. No distortion of lower symmetry was looked for, except any that an order of spins or orbitals brings, so the crystal may be unstable against one.", "The values with spin–orbit coupling rest on a further run, with no atom moved. All the others leave it out. The coupling's change in the states at the Fermi level is from a coarse mesh of k-points, which in our tests left it up to 0.06 per eV per atom off.", "The hull is built from a list of measured and predicted phases of these elements, in the same method. Most of those were relaxed by a learned potential and then loosely by DFT, which in a few left the potential's cell as it was.", "The states at the Fermi level are averaged over about 0.1 eV.", "A label such as Tb1 counts that element's sites, in the structure's order.", "Tb is calculated as trivalent, with its 4f electrons held in the core, so their moment and levels are left out. Its PAW file is pslibrary's, regenerated with an added f projector that was set by agreement with VASP.", "Holding 4f in the core leaves false steps in formation energy from one lanthanide to the next. The energy above the hull mostly cancels these steps. r²SCAN puts grey tin, the reference for Sn, about 0.1 eV per atom too far below white tin, the metal (against the real difference in Mehl et al., arXiv:2010.07168). So a metal's formation energy can be about 0.1 eV too high for each Sn atom, as our fit to measured intermetallics also finds, with a wide scatter. That changes its energy above the hull only where elemental Sn is a competing phase. A frozen 4f shell overstates the lanthanides' contraction.", "Its values with spin–orbit coupling are our DFT code's without it, plus the changes that VASP finds in r²SCAN, since our DFT code can't add it with our PAW files that hold 4f electrons in the core."], "structure": {"cell": {"a": 4.414, "b": 26.386, "c": 7.22}, "sites": [["Tb", "4a", 0, 0.0246, 0], ["Tb", "4a", 0, 0.3282, 0.0212], ["Rh", "4a", 0, 0.1064, 0.7457], ["Rh", "4a", 0, 0.2776, 0.529], ["Rh", "4a", 0, 0.4494, 0.7778], ["Sn", "4a", 0, 0.0962, 0.3754], ["Sn", "4a", 0, 0.2053, 0.8145], ["Sn", "4a", 0, 0.2101, 0.2417], ["Sn", "4a", 0, 0.3799, 0.4931], ["Sn", "4a", 0, 0.4525, 0.1615]], "relaxed_in": "r²SCAN", "before_relaxation": {"source": "a calculated one from the Materials Project", "space_group": "Cmc2_1", "cell": {"a": 4.466, "b": 26.517, "c": 7.242}, "sites": [["Tb", "4a", 0, 0.0235, 0], ["Tb", "4a", 0, 0.3283, 0.0212], ["Rh", "4a", 0, 0.1064, 0.7469], ["Rh", "4a", 0, 0.2767, 0.5311], ["Rh", "4a", 0, 0.4499, 0.784], ["Sn", "4a", 0, 0.0969, 0.3752], ["Sn", "4a", 0, 0.2054, 0.816], ["Sn", "4a", 0, 0.21, 0.2419], ["Sn", "4a", 0, 0.3797, 0.4998], ["Sn", "4a", 0, 0.4524, 0.1674]]}}, "values": {"formation_energy_eV_per_atom": -0.766, "energy_above_hull_meV_per_atom": 0, "band_gap_eV": 0.0, "states_at_fermi_level_per_eV_per_atom": 0.4, "unenhanced_sommerfeld_coefficient_mJ_per_K2_per_mol_of_atoms": 0.93, "density_g_per_cm3": 9.64, "volume_Å3_per_atom": 21.02, "magnetic_order_without_4f_moments": "none", "formation_energy_with_spin_orbit_eV_per_atom": -0.762, "band_gap_with_spin_orbit_eV": 0.0, "states_at_fermi_level_with_spin_orbit_per_eV_per_atom": 0.4, "dimensions_of_bonding": 3, "is_polar": true, "nearest_neighbours_Å": {"Rh–Sn": 2.61, "Tb–Rh": 2.83, "Tb–Sn": 3.14}, "neighbours": {"Tb1": "5 Rh (1 at 2.83, 2 at 3.06 and 2 at 3.37 Å) and 8 Sn at 3.14 to 3.35 Å", "Tb2": "10 Sn at 3.16 to 3.67 Å and 5 Rh (2 at 3.24, 2 at 3.56 and 1 at 3.65 Å) [1 more Sn at 4.05 Å]", "Rh1": "6 Sn at 2.66 to 2.86 Å and 3 Tb (1 at 2.83 and 2 at 3.24 Å)", "Rh2": "7 Sn (3 at 2.71, 3 at 2.73 and 1 at 2.81 Å) and 2 Tb at 3.56 Å", "Rh3": "5 Sn at 2.61 to 2.77 Å and 4 Tb (2 at 3.06 and 2 at 3.37 Å)", "Sn1": "3 Rh (2 at 2.61 and 1 at 2.69 Å), 4 Tb (2 at 3.16, 1 at 3.30 and 1 at 3.31 Å) and 3 Sn (1 at 3.16 and 2 at 3.29 Å)", "Sn2": "4 Rh (1 at 2.66, 2 at 2.73 and 1 at 2.81 Å), 5 Sn (1 at 3.09, 2 at 3.18 and 2 at 3.40 Å) and 3 Tb (2 at 3.18 and 1 at 3.57 Å)", "Sn3": "3 Rh (2 at 2.71 and 1 at 2.73 Å), 4 Sn (1 at 3.09, 1 at 3.16 and 2 at 3.18 Å) and 3 Tb (2 at 3.16 and 1 at 3.50 Å)", "Sn4": "4 Rh (1 at 2.71, 1 at 2.75 and 2 at 2.86 Å), 3 Sn (1 at 3.07 and 2 at 3.40 Å) and 3 Tb (2 at 3.35 and 1 at 3.67 Å) [2 more Sn at 3.59 Å]", "Sn5": "4 Rh (1 at 2.72 and 3 at 2.77 Å), 3 Sn (1 at 3.07 and 2 at 3.29 Å) and 5 Tb (2 at 3.14, 2 at 3.35 and 1 at 3.43 Å)"}, "shortest_distances_of_other_pairs_Å": {"Tb–Tb": 3.84}, "lowest_mixture_of_other_formulas": [{"formula": "Tb5Rh8Sn15", "space_group": "Pm", "share_of_atoms": 0.817, "formation_energy_eV_per_atom": -0.708, "structure_is_by_analogy": true}, {"formula": "TbRhSn", "space_group": "P-62m", "share_of_atoms": 0.113, "formation_energy_eV_per_atom": -0.97, "structure_is_from": "the Materials Project"}, {"formula": "Tb4Rh7Sn6", "space_group": "Im-3m", "share_of_atoms": 0.071, "formation_energy_eV_per_atom": -0.872, "structure_is_from": "Alexandria"}], "energy_above_that_mixture_meV_per_atom": -17}, "notes_on_the_results": {"notes": ["The formation energy is relative to hcp Tb (taken without spin, though weak 5d moments would lower that metal by about 20 meV per atom in r²SCAN with 4f frozen), fcc Rh and grey Sn.", "Learned potentials relaxed some other structures of this formula and put them higher, and DFT didn't calculate them. The nearest are in space groups Ibam and C2/c, and are estimated to lie about 80 and 85 meV per atom higher.", "The relaxed crystal is itself among the listed phases, one from the Materials Project, and the Materials Project or the COD lists a sample in its space group.", "No lower state came from starting with parallel spins."]}, "run_times": {"relaxation_and_ground_state": ["The learned potential PET-OMat, first guess at the structure, which DFT may not use (20 atoms): 10 s on 4 vCPUs (AMD EPYC).", "Our DFT code, r²SCAN single point, 2 runs (20 atoms): 32 s (80 k-points, light settings) and 49 s (20 k-points, spin-polarised) on 4 vCPUs (AMD EPYC).", "Our DFT code, r²SCAN single point, 3 runs (20 atoms): from 20 s (80 k-points, spin-polarised, light settings) to 39 s (288 k-points) on 16 vCPUs (AMD EPYC), summing to 82 s.", "Our DFT code, r²SCAN relaxation, 2 runs (20 atoms, 6 steps): 44 s (135 k-points) and 78 s (288 k-points) on 16 vCPUs (AMD EPYC).", "Our DFT code, r²SCAN single point with band energies (20 atoms, 120 k-points, bands at 123 k-points): 50 s on 16 vCPUs (AMD EPYC)."]}}